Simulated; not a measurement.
{"material": "amorphous Sb₃₅Se₃₈Te₂₇", "nominal_atomic_percent": {"Sb": 35.0, "Se": 38.0, "Te": 27.0}, "how_its_cells_were_made": "A learned potential (a NEP) cooled 6 melts of about 101 atoms (starting temperature 1200 K) at 0.7 to 2.1 K/ps, under 0.3 GPa, and another, PET-MAD, annealed them. VASP, in r²SCAN+rVV10 without spin, then relaxed each glass's atoms and volume at 0 K. The melts were cooled under a load, which was chosen to bring six trial glasses near their measured densities. So fast a quench leaves more disorder than a real glass has, and the composition may really crystallise or unmix.", "remarks": ["Some of these results are doubtful; see the notes after them."], "cells": 5, "density": {"method": "The volume that VASP's r²SCAN+rVV10 gave after the learned potential's quench.", "known_error": "It was about 4% under the measured density in 32 chalcogenide glasses and films.", "g_per_cm3": 5.51}, "thermal_conductivity": {"method": "Calculated by the harmonic theory of Allen and Feldman, in r²SCAN+rVV10 without spin, by our plane-wave PAW DFT code. That relaxed each cell's atoms again at its volume, to 0.003 eV/Å, and found its force constants by perturbation theory, at 300 eV and Γ. They were interpolated to 4×4×4 wavevectors, with the long-ranged forces of the Born charges. Those forces are left out in cells 2 and 4, where the filled and empty levels at that k-point, which may be a defect's, lie within 0.5 eV, and the levels there are smeared by 0.05 eV. A mode's diffusivity sums its couplings to the others by the heat flux, and we gave that sum's delta function a Gaussian's standard deviation of 0.29 to 0.32 meV, which is four spacings of the lower half of the modes. The modes have Bose–Einstein statistics, and the structure is frozen at every temperature. Anharmonicity, the long free paths of sound waves, any electrons' heat and a film's interfaces are left out.", "known_error": "It usually reads low, and it failed its check on changes. For about 35 chalcogenide glasses and films at room temperature, it gave a median of about 0.75 of the measured value, and 0.6 to 1.15 for eight in ten. Most bulk selenides read about 0.7, as did Ge₂Sb₂Te₅, the best-measured film, while one laboratory's films and two Te-rich glasses mostly read high. It followed the changes among bulk Ge–Ga–Se glasses, but among like tellurides it did worse than assuming none. Other temperatures are unchecked, and many such glasses soften or crystallise below 600 K.", "numerical_tests": "In tests on about ten chalcogenide cells, another k-point moved the value at 300 K by up to 4%, and the recommended 500 eV by about 1% at most. Leaving out the Born charges' forces lowered it by 2 to 6%. VASP's force constants, with our own sum, gave 7% more in one cell. Twice the atoms moved GeSe₂'s by −1 ± 3%.", "cautions": ["Some of these results are doubtful; see the notes after them."], "at_300_k_w_per_m_k": 0.168, "its_standard_error_over_the_cells": 0.005, "by_cell_at_300_k_w_per_m_k": {"1": 0.166, "2": 0.163, "3": 0.151, "4": 0.18, "5": 0.179}, "thermal_diffusivity_at_300_k_mm2_per_s": 0.134, "by_temperature_w_per_m_k": {"100 K": 0.154, "150 K": 0.162, "200 K": 0.165, "250 K": 0.167, "300 K": 0.168, "400 K": 0.168, "500 K": 0.169, "600 K": 0.169}, "notes_on_the_results": {"cautions": ["In cells 2 and 4, some interpolated modes away from Γ are imaginary, and are left out."]}}, "minimum_thermal_conductivity": {"method": "Cahill and Pohl's formula, for comparison, with the speeds of sound from Voigt's averages of VASP's r²SCAN+rVV10 elastic constants. For those a learned potential proposed how the ions follow a strain.", "known_error": "It reads high. For about 35 chalcogenides, the value at 300 K was a median 1.3 times the measured one, and 1.1 to 2.1 for eight in ten. Such cells' Young's moduli average about 14% under the measured ones, so the speeds are probably a little low.", "longitudinal_and_transverse_speeds_km_per_s": [2.22, 1.17], "at_300_k_w_per_m_k": 0.25, "at_high_temperature_w_per_m_k": 0.25}, "thermodynamics": {"method": "Our harmonic sums over the same r²SCAN+rVV10 modes of our DFT code, at constant volume.", "known_error": "They weren't checked against measurements. They leave out anharmonicity, expansion, the glass transition and the configurational entropy.", "heat_capacity_j_per_g_k": {"100 K": 0.187, "150 K": 0.21, "200 K": 0.219, "250 K": 0.224, "300 K": 0.226, "400 K": 0.229, "500 K": 0.23, "600 K": 0.231}, "vibrational_entropy_at_300_k_j_per_k_and_mole_of_atoms": 47.5, "zero_point_energy_mev_per_atom": 19.5}, "vibrations": {"method": "Our sums over the same harmonic r²SCAN+rVV10 modes and Allen–Feldman diffusivities of our DFT code, with the cells pooled. A participation ratio is 1 where all atoms share a mode's energy equally.", "known_error": "They weren't checked against measurements. In four cells of various glasses, VASP's wavenumbers agreed within about 5 cm⁻¹ (root mean square). So small a cell describes the lowest band poorly, and overstates a localised mode's participation ratio.", "columns": ["per cent of the modes", "their mean diffusivity in mm²/s", "per cent of the conductivity at 300 K", "their mean participation ratio at Γ", "per cent of the infrared intensity at Γ, by the Born charges of cells 1, 3 and 5"], "by_wavenumber_per_cm": {"0 to 20": [3.3, 0.514, 12.8, 0.39, 1.0], "20 to 40": [11.3, 0.283, 24.4, 0.49, 3.9], "40 to 60": [14.4, 0.192, 21.1, 0.49, 6.5], "60 to 80": [14.0, 0.139, 14.8, 0.45, 9.0], "80 to 100": [11.0, 0.102, 8.4, 0.37, 13.7], "100 to 120": [7.5, 0.074, 4.1, 0.25, 10.4], "120 to 140": [7.1, 0.07, 3.7, 0.2, 13.7], "140 to 160": [7.8, 0.064, 3.7, 0.2, 12.9], "160 to 180": [8.4, 0.054, 3.3, 0.2, 12.3], "180 to 200": [6.9, 0.044, 2.2, 0.17, 10.6], "200 to 220": [7.3, 0.028, 1.5, 0.13, 5.0], "220 to 240": [1.2, 0.007, 0.1, 0.06, 0.8]}}, "notes_on_the_results": {"remarks": ["1 of the 6 melts showed Bragg peaks at first, and ended amorphous only when cooled again, faster.", "1 of the 6 melts ended with crystallites or stacked layers, and is left out."]}, "run_times": ["r²SCAN+rVV10 relaxation, perturbation theory with a field and Allen–Feldman sums in our DFT code, 3 runs (97 to 103 atoms): 1,069 to 3,453 s each on 16 vCPUs (AMD EPYC).", "r²SCAN+rVV10 relaxation, perturbation theory and Allen–Feldman sums in our DFT code, 2 runs (97 to 103 atoms): 1,094 to 3,453 s each on 16 vCPUs (AMD EPYC)."]}